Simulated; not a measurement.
{"formula": "ScInSnBr6", "space_group": "P312", "property": "refractive index and optical absorption", "method": {"name": "r²SCAN+rVV10 by independent particles, moved to HSE06's gap, without excitons, local fields, phonons or spin–orbit coupling", "program": "dft", "known_error": "In our tests on 54 crystals with direct gaps over 1.2 eV, it missed the refractive index measured below the gap by 3% on average, while Abbe numbers were about a quarter too high, and absorption near the edge was often only half the measured."}, "notes": ["The onsets share the error of HSE06's gap. In our tests on 31 oxides and halides of Zn, Cd, Ga, In, Ge, Sn or Sb, HSE06's gap was nearly always narrower than the measured one, by 0.55 eV on average.", "Coordinates of k are in the reciprocal axes of the conventional cell.", "The remaining notes are on the crystal's structure and ground state.", "The gap of a halide in r²SCAN+rVV10 is typically 25 to 35% too narrow, by our tests."], "caution": "Some of these results are doubtful; see the notes after them.", "structure": {"cell": {"a": 7.313, "c": 6.682}, "sites": [["Sc", "1a", 0, 0, 0], ["In", "1d", "1/3", "2/3", 0.5], ["Sn", "1e", "2/3", "1/3", 0], ["Br", "6l", 0.3029, 0.0181, 0.234]], "relaxed_in": "r²SCAN+rVV10", "starting_structure": "a calculated one from the Alexandria database"}, "values": {"refractive_index_at_long_wavelengths": 2.14, "electronic_permittivity": 4.59, "refractive_index_at_589_nm": 2.28, "refractive_index_at_589_nm_by_polarisation": {"across c": 2.32, "along c": 2.21}, "birefringence_at_long_wavelengths": 0.08, "birefringence_at_589_nm": 0.112, "abbe_number": 9.6, "onset_of_direct_absorption_at_1_per_μm_eV": 3.15, "onset_above_band_gap_eV": 0.15, "onset_of_direct_absorption_at_10_per_μm_eV": 3.28, "direct_absorption_at_589_nm_per_μm": 0, "efficiency_of_an_ideal_solar_cell_0.5_μm_thick_by_direct_absorption_percent": 2.9}, "ground_state": {"method": "r²SCAN+rVV10", "program": "dft", "energy_above_hull_meV_per_atom": 44, "magnetic_order": "none"}, "notes_on_the_results": {"notes": ["Every transition is moved up by 0.77 eV, which makes the least direct gap 3.15 eV, as in HSE06. The band gap in HSE06 is 3.00 eV, and without phonons nothing is absorbed between the two.", "The transition across r²SCAN+rVV10's least direct gap, at a point near k = (0, 0, 0.11), is weak: its Kane energy 2|p|²/m is 0.65 eV, as a mean over polarisations (0.98 across c and 0.00 along c). The first transition at that point whose mean Kane energy is 1 eV or more lies 0.72 eV higher.", "Some polarisation reaches 1 per μm at 3.15 eV, and at 3.26 eV all of them do, a spread of 0.11 eV. By axis, it is first reached at 3.15 eV across c and 3.26 eV along c.", "Up to 10 eV, the mean ε₂, smoothed by 0.1 eV, has 5 peaks, of which the lowest in energy and the most prominent are 5.1 at 3.7 eV, 6.2 at 5.2 eV, 7.0 at 6.2 eV and 5.6 at 6.9 eV.", "Sunlight (AM1.5G) offers 1.9 mA/cm² above the band gap of 3.00 eV, of which a film 500 nm thick on a mirror, with no reflection at its front, absorbs 1.2 by direct transitions. With only the radiative loss of a perfect absorber with that gap, a film's efficiency would be 2.9%.", "Spin–orbit coupling, which is left out, narrows the least direct gap by 0.07 eV, and may move the onsets by as much."]}, "run_times": {"this_property": ["HSE06 single point with band energies (9 atoms, 4×4×4 k-mesh, bands at 5 k-points): 28 s on 16 vCPUs (AMD EPYC).", "r²SCAN+rVV10 single point with independent-particle optics (9 atoms, 80 k-points, 99 bands, k·p interpolation between the k-points): 87 s on 4 vCPUs (Intel Xeon).", "r²SCAN+rVV10 single point with independent-particle optics (9 atoms, 80 k-points, 1 k-point for the optics, 24 empty bands): 25 s on 4 vCPUs (Intel Xeon).", "Together these used 15 vCPU-minutes."]}}